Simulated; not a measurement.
{"formula": "Cs2TlMgCl5", "space_group": "Immm", "property": "orbital make-up of the electronic states", "method": {"name": "r²SCAN+rVV10, with Löwdin's projections of the states", "program": "our DFT code", "known_error": "In our tests on 61 crystals, our DFT code and VASP agreed within 0.05 eV on a centre and 1 point on a share nine times in ten, but another choice of orbitals often changes a share by 10 to 60% of itself, and typically moves a centre by 0.1 eV, or by 0.3 for an early metal's d and 0.7 for a metal's p."}, "notes": ["Our DFT code projects the states on free atoms' orbitals, made orthogonal by Löwdin's method, and our own script averages over energy, so counts and shares are approximate.", "A shell's centre is the mean energy of the middle 80% of its filled states, over all its element's atoms, and its marks are the means around their 10% and 90% points. Its count includes its share of the bonds, so a formally empty shell has one too.", "Energies are from the valence-band top, and states are counted down to −17 eV. A shell may have gaps between its marks, so its centre is a mean and needn't be a level. Weight in a distant band can pull a mark far out, and the centre too.", "The shares of the highest filled and the lowest empty state are means over any states that are degenerate with them. Those within 0.3 eV can differ, since a flatter band nearby can outweigh that state.", "The rest of the states lies in shells that aren't named, such as most elements' outer s, or in no orbital, as between the atoms. At the lowest empty state it is so large that the named shells are a poor description. Most metals' empty p shells aren't projected on, so their neighbours' counts and shares take in part of that weight.", "The empty d shell of Cs isn't projected on, so the other atoms' shares take in part of that weight.", "These states are calculated without spin–orbit coupling, which would split Cs 5p and Tl 6p.", "The remaining notes are on the crystal's structure and ground state.", "Without spin–orbit coupling, the gap in r²SCAN+rVV10 of a halide of Tl or Pb is typically about 10% too narrow.", "With spin–orbit coupling a gap in r²SCAN+rVV10 is usually too narrow, so it needn't be nearer the real one than the gap without."], "structure": {"cell": {"a": 4.892, "b": 7.265, "c": 16.022}, "sites": [["Cs", "4i", 0, 0, 0.2896], ["Tl", "2b", 0, 0.5, 0.5], ["Mg", "2d", 0.5, 0, 0.5], ["Cl", "2c", 0.5, 0.5, 0], ["Cl", "8l", 0, 0.2512, 0.11]], "relaxed_in": "r²SCAN+rVV10", "starting_structure": "a calculated one from the Alexandria database"}, "values": {"filled_shells": {"Cs 5p": {"electrons_per_atom": 6.0, "centre_eV": -6.35, "lower_mark_eV": -6.6, "upper_mark_eV": -5.9}, "Tl 6s": {"electrons_per_atom": 2.0, "centre_eV": -2.87, "lower_mark_eV": -3.5, "upper_mark_eV": -0.4}, "Tl 6p": {"electrons_per_atom": 0.6, "centre_eV": null, "lower_mark_eV": null, "upper_mark_eV": -0.7}, "Cl 3p": {"electrons_per_atom": 5.7, "centre_eV": -1.05, "lower_mark_eV": -2.6, "upper_mark_eV": -0.3}}, "shares_within_0.3_eV_of_the_valence_band_top_percent": {"Cl 3p": 93, "Tl 6s": 5, "the rest": 2}, "shares_within_0.3_eV_of_the_conduction_band_bottom_percent": {"Tl 6p": 66, "Cl 3p": 5, "the rest": 28}, "shares_of_the_highest_filled_state_percent": {"Cl 3p": 98, "the rest": 2}, "shares_of_the_lowest_empty_state_percent": {"Tl 6p": 50, "Cl 3p": 5, "the rest": 44}}, "ground_state": {"method": "r²SCAN+rVV10", "program": "our DFT code", "energy_above_hull_meV_per_atom": 67, "magnetic_order": "none"}, "notes_on_the_results": {"notes": ["Part of Tl 6p lies far down, among the s bands, which pull its lower mark down to −13.4 eV, and can pull its centre too, which comes out at −3.60 eV, so neither is given as a value.", "The highest energy at which Cs 5p holds most of the states is −6.14 eV, and the next band begins 2.55 eV above that."]}, "run_times": {"this_property": ["Our DFT code, r²SCAN+rVV10 single point with density of states (9 atoms, 6×6×6 k-mesh, 12×12×12 k-mesh for the density of states): 99 s on 16 vCPUs (Intel Xeon)."]}}